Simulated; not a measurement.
{"formula": "MgCr6Ge6", "space_group": "Amm2", "property": "altermagnetism and spin splitting", "method": {"name": "r²SCAN", "program": "dft", "known_error": "Its classing of a given order agreed with a second analysis for all 137 antiferromagnets in our tests, so it is as sure as the calculated order and structure."}, "notes": ["The remaining notes are on the crystal's structure and ground state.", "r²SCAN puts the magnetic metals Cr, Fe and Co too low in energy beside many of their compounds, so one that has been made can seem unstable, most of all where that element is among its competing phases.", "r²SCAN can give a metal moments that are too large, or that the real one lacks, and can choose the wrong order.", "r²SCAN's large moments on Cr made several metals' volumes over 5% too large in our tests."], "caution": "The crystal's structure or ground state is in some doubt; see the notes after the results.", "structure": {"cell": {"a": 8.219, "b": 9.368, "c": 5.211}, "sites": [["Mg", "2a", 0, 0, 0], ["Cr", "4c", 0.2505, 0, 0.4716], ["Cr", "8f", 0.2505, 0.243, 0.2538], ["Ge", "4c", 0.338, 0, 0.973], ["Ge", "4d", 0, 0.1643, 0.5048], ["Ge", "4e", 0.5, 0.1648, 0.5098]], "relaxed_in": "r²SCAN", "starting_structure": "a guess, made by putting other elements into another crystal's structure, and relaxing or resizing it with learned potentials"}, "values": {"is_altermagnet": false, "largest_spin_moment_within_a_sphere_μB": 2.79}, "ground_state": {"method": "r²SCAN", "program": "dft", "energy_above_hull_meV_per_atom": 13, "magnetic_order": "antiferromagnetic"}, "notes_on_the_results": {"notes": ["In the calculated order, spins are opposed in all of the Cr1–Cr2 pairs at 2.54 Å and in all of the Cr2–Cr2 pairs at 2.61 Å. An element's sites are numbered as they come in the structure. The real crystal's pattern can be another.", "It isn't an altermagnet, since a translation takes one spin's atoms to the other's, which makes the two spins' bands the same at every k-point. None of the orders that were searched is one.", "The remaining notes are on the crystal's structure and ground state.", "The crystal's relaxation began in space group P6/mmm with 13 atoms in the primitive cell, and didn't keep that symmetry.", "A non-collinear magnetic order, of which none was calculated, is likely to be lower."]}}